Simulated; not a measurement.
{"fragment": "Mo(CO)3", "formula": "MoC3O3", "face": "Mo₃Si(110)", "about": "Part of a network of reactions for the thermal atomic layer deposition of Mo3Si on itself. The slab was cut from the crystal at rev-vdW-DF2's lattice (a = 4.891 Å), and is 6.7 Å thick, with its lowest 44% of atoms held and Si outermost. In rev-vdW-DF2 it had the lowest surface energy of 15 endings of 5 low-index faces that aren't polar, each in its smallest cell, at chemical potentials midway between those of the film's equilibria with its two neighbouring solids. In rev-vdW-DF2's tests of this slab with Cl, CO and an adatom, a finer k-mesh than the energies' moved an energy of adsorption by up to 0.008 eV (0.5%), a wider cell (where the site was the same) by 0.005 eV (0.3%), and more held layers by 0.05 eV (3.1%), where the percentages are of those energies' mean size.", "method": "Plane-wave PAW DFT. rev-vdW-DF2 made the structures and vibrations, from starts that learned potentials proposed, and r²SCAN+rVV10, optB88-vdW and RPBE are single points on those structures. optB88-vdW is close kin to rev-vdW-DF2, so their agreement shows little, and RPBE has no dispersion, so it binds large fragments too weakly. A star marks what is adsorbed. Each fragment is alone in its cell on a clean face, where a film that grows is crowded and rough. Energies are electronic, with no zero-point energy unless they say so. The slab is Mo48Si24, with its lowest 32 atoms held, in a cell of 1.35 nm² by 22.5 Å, with a dipole correction. Its k-mesh is 2×2 shifted for structures and 3×3 shifted for energies, which are extrapolated from a Gaussian smearing of 0.2 eV. Each energy had a search for lower electronic states. rev-vdW-DF2's also tested for a magnet, and the other methods have spin only where it found one. Free molecules and solids were relaxed in rev-vdW-DF2 too, in cells and meshes of their own, and each method has one cutoff for them and the slab. Atoms count as bonded within 1.22 times the sum of their covalent radii plus 0.1 Å, and hollows of different stacking aren't told apart. Wavenumbers are with the slab held still, so by the reduced mass the stretch of a bond to one of its atoms is too low, by up to about half where that atom is much the lighter.", "search": "The learned potential PET-MAD relaxed 112 starts, which were made by docking it at random sites. It then tried 96 changes to the lowest. Another learned potential relaxed 144 more starts. DFT relaxed 5 of the proposed structures.", "known_errors": ["Against 9 binding energies of H, O and small molecules on Ru, Rh and Ir, derived from measurements, the mean absolute error was 0.33 eV (29% of the mean size) in rev-vdW-DF2, 0.49 (43%) in r²SCAN+rVV10, 0.33 (29%) in optB88-vdW and 0.29 (25%) in RPBE. In rev-vdW-DF2, all of them were too strong. RPBE's error is mostly that of NH₃ and two alkanes, which it binds too weakly or not at all. In rev-vdW-DF2, 7 differences between them of over 0.2 eV (0.61 on average) were 25% off, and 100% had the right sign. So rev-vdW-DF2 missed our pass mark (0.2 eV and 25%, with differences under 50% off and 85% right in sign). Trends between faces are barely tested. No measured case had a halogen, a precursor or a large ligand, or was on Mo or a compound.", "In all 26 whole reactions that were checked against tabulated enthalpies (of metal halides, carbonyls and RuO₄), all four methods put the way from the gaseous precursor to the film too far uphill, by a mean 1.6 to 1.9 eV a molecule (47% to 57% of the mean size). Their spread doesn't show this error, and how it's shared among the steps is unknown.", "A random 75 early fragments were searched again, about three times as hard and from another seed. In rev-vdW-DF2 that found a state over 0.1 eV lower (3% of a mean formation energy) in 6 of them, by at most 0.8 eV. The larger ones among them had had about 50 to 65 starts on PET-MAD, where later ones have 112."], "first_starts_that_became_something_else_on_PET-MAD": {"Mo(CO)2* + CO*": 2, "MoOC(CO)2*": 1}, "formation_energy_eV": {"reaction": "Mo(solid) + 3 CH4(g) + 3 H2O(g) → Mo(CO)3* + 9 H2(g)", "rev-vdW-DF2": 3.93, "r²SCAN+rVV10": 4.68, "optB88-vdW": 3.63, "RPBE": 4.83, "range": "1.20 eV, 28% of their mean size (1.05 eV without RPBE)", "signs": "agree"}, "in_rev-vdW-DF2": {"bonded": "Mo to 3 Mo and 3 Si", "bonds_to_the_slab_Å": {"Mo1–Si(s)": [2.61, 2.88, 2.88], "Mo1–Mo(s)": [2.7, 3.02, 3.03]}, "own_bonds_Å": {"Mo1–C2": 2.01, "C2–O3": 1.16, "Mo1–C4": 2.01, "C4–O5": 1.16, "Mo1–C6": 2.01, "C6–O7": 1.16}, "bader_charge_e": -0.07, "bader_charges_e": {"Mo1": 0.9, "C2": 0.79, "O3": -1.11, "C4": 0.8, "O5": -1.12, "C6": 0.8, "O7": -1.12}, "work_function_eV": {"clean": 4.7, "with_it": 5.19}, "d_band_centre_of_the_bonded_atoms_when_clean_eV": -0.36, "largest_move_of_a_slab_atom_Å": 0.11, "wavenumbers_cm-1": "35 44 54 70 76 82 98 144 149 395 399 406 433 447 451 501 504 537 1930 1935 1975", "structure_Å": "Mo1 0.00 0.00 1.16; C2 0.88 1.25 2.46; O3 1.37 1.95 3.24; C4 0.69 -1.52 2.27; O5 1.08 -2.39 2.92; C6 -1.66 0.13 2.28; O7 -2.61 0.20 2.94; Mo(s) 0.66 -1.19 -1.54; Mo(s) -1.35 0.24 -1.54; Mo(s) 1.16 1.65 -0.63; Si(s) 2.64 -0.38 0.07; Si(s) -1.24 2.36 0.07; Si(s) -1.38 -1.94 0.07"}, "run_times": ["a search for a fragment's poses with the learned potential PET-MAD (79 atoms): 946 s on 16 vCPUs (AMD EPYC).", "relaxations with a learned potential, and not DFT (79 atoms): 43 s on one shared H100.", "rev-vdW-DF2 relaxation of a slab, 6 runs (72 to 79 atoms): 31 to 340 s each on 16 vCPUs (AMD EPYC).", "rev-vdW-DF2 single point on a slab, with a search for lower electronic states, 3 runs (72 to 79 atoms): 19 to 400 s each on 16 vCPUs (AMD EPYC).", "r²SCAN+rVV10 single point on a slab, with a search for lower electronic states, 2 runs (72 to 79 atoms): 95 to 254 s each on 16 vCPUs (AMD EPYC).", "optB88-vdW single point on a slab, with a search for lower electronic states, 2 runs (72 to 79 atoms): 30 to 93 s each on 16 vCPUs (AMD EPYC).", "RPBE single point on a slab, with a search for lower electronic states, 2 runs (72 to 79 atoms): 39 to 73 s each on 16 vCPUs (AMD EPYC).", "rev-vdW-DF2 force constants of an adsorbate by finite differences in the DFT code, 2 runs (79 atoms): 345 to 543 s each on 16 vCPUs (AMD EPYC)."]}